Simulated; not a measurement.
{"defect": "a vacancy of Si", "passivant": "4 H", "place": "3.5 Å into the Si from interface 1, Si(001) under Si₂N₂O", "stack": "Si₂N₂O on Si(001)", "series": ["H at one Si vacancy (at Si97, a vacancy of Si) in a stack of Si₂N₂O on Si(001), by the number of passivating atoms"], "model": "The clean cell has 244 atoms and is 11.5 × 11.5 Å in the plane. It repeats 18 Å of Si and 10 Å of amorphous Si₂N₂O, with no vacuum. In the plane the Si has r²SCAN's lattice constant (a = 5.444 Å). The film is one small, fully bonded network of about 2.9 g/cm³, which stands in for the glass. The channel's atoms with one, two and three bonds to O or N number 2, 6 and 1 at interface 1, and 2, 6 and 1 at interface 2. The cell is one of 48 networks that were annealed by switching bonds under a model of springs, with eight H atoms on chosen sorts of site. The learned potential PET-MAD relaxed the lowest, and r²SCAN chose among eight for a low energy, a clean gap, a small field in the channel and a usual density. The first choice broke bonds as it aged, and this is a later one. The cell was aged until 47 anneals and pushes with PET-MAD proposed nothing that r²SCAN put 0.01 eV lower. r²SCAN then relaxed its atoms and its period. A real interface has many local structures, and this is only one.", "method": "Plane-wave PAW DFT in our DFT code, with waves that fade out about a cutoff of 510 eV and end at 561, the one k-point (¼, ¼, ¼) and 0.01 eV of Gaussian smearing. The meta-GGA r²SCAN and the screened hybrid HSE06 each relaxed all the atoms, at a fixed lattice. The learned potential PET-MAD, which knows no charge, relaxed 66 starts of the bare defect and 58 with the passivant, and proposed their forms. Rough neutral single points, and then the relaxed states' orbitals, suggested which charges could be stable with the Fermi level between about -0.2 and 1.4 eV on HSE06's scale below. No charge past ±4 was tried, nor past ±2 in a cell that differs from the clean one only by an O atom or an added H. r²SCAN relaxed the likeliest forms, and any that were built by rule, with the charge +3, +2, +1, 0, −1, −2, −3 or −4 when bare and +2, +1 or 0 with the passivant. In each charge that the bare defect or the passivated one held, it also relaxed any new form among the lowest two that another learned potential found from those forms and 32 or more distortions. For the bare and the passivated defect that search had two rounds, whose starts and forms are counted together, repeats included. The second had more and other distortions, and handed up to twice as many forms to r²SCAN. HSE06 relaxed the lowest of them, and further starts. Each charge's lowest state was then solved again with a free spin and a search for lower electronic states. A charge counts only if it stays at the defect, and its periodic images are removed by this study's own solution of Komsa and Pasquarello's model for layered dielectrics. The single points are only of the charges that HSE06 holds. So small a cell can't show a shallow level. A layer's band edges are calculated apart, in the same functional on a k-mesh, and lined up by the potential at its inner atoms. They are the bulk material's, and lack a thin layer's confinement, though a monolayer's are those of the lone sheet. A crystal's have r²SCAN's shift from spin–orbit coupling, which nothing else has, and a glass's lie in the tails of its bands. No energy has vibrations or temperature.", "known_errors": "Against 10 measured activation energies of H₂'s reaction with dangling bonds and of the H's loss, with zero-point terms, HSE06 was 0.35 eV off on average (16% of their size). That missed our marks, but beat predicting no change between like cases. The others' mean misses were: HISS 0.36 eV (17%), r²SCAN 0.39 eV (18%). At the Si and Ge of a channel, its barriers counted from H₂ in the gas were on average 0.33 eV too low (21%), and its energies to free an H atom 0.48 eV too high (18%). Some of the measured barriers count from H₂ dissolved in the oxide, which could move that first error by 0.1 eV (6%) either way. Those are all in Si, SiGe, SiC or SiO₂, and no other material's, passivant's or step's energy was checked. r²SCAN's anharmonic X–H stretches were on average 2.6% from 12 measured ones, some of them on free surfaces. That failed our check, as it did no better between like cases than predicting no change. Against 10 measured levels of dangling bonds at Si and SiC under SiO₂, HSE06 was 0.58 eV off on average (28% of the gap). That failed our check, as it did no better between like cases than predicting no change. On Si its +1/0 levels were on average 0.31 eV too low (28%), and its 0/−1 levels 0.13 eV too high (12%). On SiC those of a C adatom over a second-layer C, which may not be the measured centre, were 2.01 eV too high (62%). Against 46 measured levels of main-group defects in bulk crystals, placed in the middle of such stacks' channels, HSE06 gave a value for 43, and was 0.13 eV off on average (7% of the gap). That missed our marks, but beat predicting no change between like cases. Against 24 measured levels of transition metals placed likewise, HSE06 was 0.18 eV off on average (13% of the gap). That passed our check. Against 9 measured levels in insulators, which are less surely assigned, HSE06 gave a value for 7, and was 0.54 eV off on average (8% of the insulator's calculated gap), mostly too low. That missed our marks, but beat predicting no change between like cases. Against 36 measured valence offsets at insulators, HSE06 was 0.73 eV off on average (36% of their size), mostly too low. That missed our marks, but beat predicting no change between like cases. HSE06's isotropic hyperfine couplings were a median of 22% from 9 measured ones. That missed our marks, but beat predicting no change between like cases. A 4×4 k-mesh moved r²SCAN's formation energies of seven defects by up to 0.03 eV (about 1%) in a stack on Si that is 12 Å wide, and a Si vacancy's by 0.18 eV (about 5%) in one of 11 Å. The search for forms had one round unless the method says two, and it can miss a lower one, above all in a glass. After one round, a harder search put some charge over 0.1 eV lower in r²SCAN in 18 of 70 random defects, by 0.55 eV on average (19% of those formation energies) and up to 1.3. After two, a third round did so in 8 of 50 others, by 0.47 eV on average (23% of those formation energies) and up to 1.0. A state with fewer than two unpaired electrons had our DFT code's light search for lower electronic states, and its standard one lowered none of 180 such states. In 139 defects, VASP's r²SCAN levels on the same structures differed by 0.02 eV on average (0.8% of the first layer's HSE06 gap). In 73 cases drawn at random, a wider search from another seed found a passivated form over 0.1 eV lower in r²SCAN for 21, by up to 3.44 eV (74% of its binding energy). In 69 cases, VASP's r²SCAN binding energy on the same structures differed by 0.03 eV on average (0.5%).", "notes": ["The lone interstitial: In HSE06's charge +1 it brings the new bonds Si55–H245 and Si67–H245. In HSE06's charge −1 it brings the new bond Si58–H245.", "Bare: In r²SCAN charge +2 lies 0.96 eV lower, by its relaxation alone, once the defect has moved to a site nearby, which isn't counted here.", "Bare: In r²SCAN charge −1 lies 0.34 eV lower, by its relaxation alone, once the defect has moved to a site nearby, which isn't counted here.", "Bare: HSE06's charge +2 has opposed spins, and is a broken-symmetry state.", "Bare: HSE06's charge +1 has opposed spins, and is a broken-symmetry state.", "Bare: HSE06's charge 0 has opposed spins, and is a broken-symmetry state.", "Bare: HSE06's charge −1 has opposed spins, and is a broken-symmetry state.", "Bare: At a level outside the gap of Si, one of the two charges would in time give its carrier to those bands. It stays at the defect here, since this thin cell's gap is wider or its own atoms hold it.", "With the passivant: Other charges were tried only in r²SCAN, which gave none that HSE06 took up. This cell can't show a shallow level."], "conventions": "Edges, levels and orbitals count from each functional's own valence edge of Si, where that layer comes nearest to the bare defect, though a lone interstitial inside that layer counts from the edge at its own place. A built-in field makes that edge vary with depth, which moves any energy that changes the charge. A binding energy is what it takes to remove the passivant, and a reaction energy is negative where passivation gives energy off. An energy at an edge or at mid-gap has the Fermi level there in Si, and each defect in its lowest held charge. Atoms keep their numbers in the clean stack, added ones follow those, and z runs across the layers. Each near atom is at its periodic image nearest the defect, so a bond may cross the cell's edge. An IAO charge is an atom's charge in our DFT code's intrinsic atomic orbitals.", "band_edges_eV": {"HSE06": {"Si": {"valence": 0.0, "conduction": 1.13}, "amorphous Si₂N₂O": {"valence": -1.49, "conduction": 3.52}}, "HISS": {"Si": {"valence": 0.0, "conduction": 1.41}, "amorphous Si₂N₂O": {"valence": -1.78, "conduction": 4.1}}, "TASK": {"Si": {"valence": 0.0, "conduction": 1.0}, "amorphous Si₂N₂O": {"valence": -1.38, "conduction": 3.91}}, "r²SCAN": {"Si": {"valence": 0.0, "conduction": 0.76}, "amorphous Si₂N₂O": {"valence": -1.13, "conduction": 2.94}}, "G₀W₀ from HSE06, in the bulk crystal, on HSE06's scale, with no like correction to the defect's levels": {"known_error": "G₀W₀'s edges aren't shown to be better than the hybrids'. It has no vertex terms or vibrations, its gap of Si is 1.41 eV, or 26% over the 1.12 measured at room temperature, and a start from r²SCAN made seven crystals' gaps 6 to 15% narrower.", "Si": {"valence": -0.55, "conduction": 0.86}}}, "binding_energy_eV": {"against 4 free H atoms": {"with both in charge 0": {"HSE06": 12.95, "HISS": 13.3, "r²SCAN": 12.96}, "at the valence edge": {"HSE06": 12.88, "HISS": 13.16, "r²SCAN": 12.96}, "at mid-gap": {"HSE06": 12.95, "HISS": 13.3, "r²SCAN": 12.96}, "at the conduction edge": {"HSE06": 12.56, "HISS": 12.96, "r²SCAN": 12.73}}, "against 4 separate atoms of interstitial H, as found at one place 8.4 Å into the Si": {"at the valence edge, where HSE06 gives that the charge +1": {"HSE06": 7.06, "r²SCAN": 7.69}, "at mid-gap, where HSE06 gives that the charge +1": {"HSE06": 9.38, "r²SCAN": 9.21}, "at the conduction edge, where HSE06 gives that the charge −1": {"HSE06": 8.92, "r²SCAN": 9.22}}}, "reaction_energy_at_mid-gap_eV": {"exchanging atoms with H₂ molecules": {"HSE06": -3.89, "HISS": -4.26, "r²SCAN": -3.62}}, "effect on the gap of Si": {"bare, it has a deep level in the gap; with the passivant, it is neutral across the gap": ["HSE06", "HISS", "r²SCAN"]}, "lowest_held_charges_as_the_Fermi_level_rises_through_that_gap": {"bare": {"HSE06": ["+1", "0", "−1", "−2"], "HISS": ["+1", "0", "−1"], "TASK": ["0", "−1", "−2"], "r²SCAN": ["0", "−1"]}, "passivated": {"HSE06": ["0"], "HISS": ["0"], "r²SCAN": ["0"]}}, "charge_transition_levels_eV": {"bare": {"+2/+1": {"HSE06": -0.28, "HISS": -0.19, "TASK": -0.61, "r²SCAN": -0.33}, "+1/0": {"HSE06": 0.07, "HISS": 0.14, "TASK": -0.21, "r²SCAN": -0.12}, "0/−1": {"HSE06": 0.75, "HISS": 1.07, "TASK": 0.5, "r²SCAN": 0.53}, "−1/−2": {"HSE06": 1.1, "HISS": 1.47, "TASK": 0.91, "r²SCAN": 0.86}, "−2/−3": {"HSE06": 1.53, "HISS": 1.99, "TASK": 1.38, "r²SCAN": 1.14}}, "passivated": "No deep level was found."}, "agreement_of_the_functionals": {"spread_of_the_binding_energy_at_mid-gap": "0.35 eV, or 3% of HSE06's binding energy", "all_give_the_reaction_with_the_elements_one_sign": true, "all_give_one_effect_on_the_gap": true}, "bare_at_mid-gap_in_HSE06": [{"charge": "0", "net_spin_moment_mu_B": 0, "atoms": [{"atom": "Si85", "bonds_angstrom": {"Si73": 2.355, "Si76": 2.37, "Si93": 2.412}, "bond_angles_degrees": [105.4, 111.4, 114.5], "iao_charge": -0.03, "iao_charge_in_the_clean_stack": 0.01}, {"atom": "Si104", "bonds_angstrom": {"Si94": 2.319, "Si113": 2.362, "Si112": 2.412}, "bond_angles_degrees": [95.6, 107.0, 118.2], "iao_charge": -0.11, "iao_charge_in_the_clean_stack": -0.08}, {"atom": "Si87", "bonds_angstrom": {"Si77": 2.353, "Si78": 2.355, "Si99": 2.392}, "bond_angles_degrees": [107.1, 109.8, 111.0], "iao_charge": -0.04, "iao_charge_in_the_clean_stack": 0.01}, {"atom": "Si105", "bonds_angstrom": {"Si95": 2.355, "Si109": 2.376, "Si114": 2.405}, "bond_angles_degrees": [103.0, 116.1, 124.2], "iao_charge": -0.15, "iao_charge_in_the_clean_stack": -0.13}], "distances_across_the_defect_angstrom": {"Si85–Si87": 3.86, "Si104–Si87": 4.05, "Si85–Si104": 4.08, "Si85–Si105": 4.15, "Si87–Si105": 4.25, "Si104–Si105": 4.38}, "largest_move_of_a_host_atom_angstrom": {"within 5 Å": 0.2, "beyond": 0.07}, "hirshfeld_spins": {"Si105": 0.51, "Si104": -0.47, "Si85": -0.37, "Si87": 0.35}, "localised_orbitals": [{"eV": -0.19, "spin": "up", "filling": 1.0, "share_on_the_near_atoms": 0.47, "largest_shares": {"Si87": 0.16, "Si105": 0.12, "Si77": 0.03, "Si72": 0.03}}, {"eV": -0.06, "spin": "down", "filling": 1.0, "share_on_the_near_atoms": 0.6, "largest_shares": {"Si85": 0.19, "Si104": 0.18, "Si113": 0.03, "Si73": 0.03}}, {"eV": 1.05, "spin": "down", "filling": 0.0, "share_on_the_near_atoms": 0.68, "largest_shares": {"Si87": 0.34, "Si85": 0.09, "Si99": 0.05}}, {"eV": 1.08, "spin": "up", "filling": 0.0, "share_on_the_near_atoms": 0.68, "largest_shares": {"Si85": 0.29, "Si87": 0.09, "Si104": 0.06, "Si93": 0.05}}, {"eV": 1.21, "spin": "down", "filling": 0.0, "share_on_the_near_atoms": 0.76, "largest_shares": {"Si105": 0.44}}], "included_correction_for_periodic_images_eV": 0.0}], "passivated_in_HSE06": [{"charge": "0", "net_spin_moment_mu_B": 0, "atoms": [{"atom": "H245", "bonds_angstrom": {"Si85": 1.477}, "iao_charge": -0.09}, {"atom": "H246", "bonds_angstrom": {"Si104": 1.48}, "iao_charge": -0.09}, {"atom": "H247", "bonds_angstrom": {"Si87": 1.481}, "iao_charge": -0.09}, {"atom": "H248", "bonds_angstrom": {"Si105": 1.486}, "iao_charge": -0.08}, {"atom": "Si85", "bonds_angstrom": {"H245": 1.477, "Si76": 2.364, "Si73": 2.365, "Si93": 2.379}, "bond_angles_degrees": [103.9, 106.0, 106.8, 108.2, 113.3, 117.8], "iao_charge": 0.1, "iao_charge_in_the_clean_stack": 0.01}, {"atom": "Si104", "bonds_angstrom": {"H246": 1.48, "Si94": 2.324, "Si113": 2.356, "Si112": 2.377}, "bond_angles_degrees": [96.8, 107.2, 108.7, 109.2, 113.6, 121.3], "iao_charge": 0.03, "iao_charge_in_the_clean_stack": -0.08}, {"atom": "Si87", "bonds_angstrom": {"H247": 1.481, "Si78": 2.348, "Si99": 2.353, "Si77": 2.367}, "bond_angles_degrees": [103.7, 106.5, 108.3, 109.9, 112.3, 115.8], "iao_charge": 0.1, "iao_charge_in_the_clean_stack": 0.01}, {"atom": "Si105", "bonds_angstrom": {"H248": 1.486, "Si109": 2.365, "Si95": 2.372, "Si114": 2.412}, "bond_angles_degrees": [97.6, 103.6, 104.0, 107.5, 115.9, 125.6], "iao_charge": -0.04, "iao_charge_in_the_clean_stack": -0.13}], "distances_across_the_defect_angstrom": {"Si85–Si87": 4.17, "Si85–Si104": 4.25, "Si104–Si87": 4.3, "Si85–Si105": 4.33, "Si87–Si105": 4.39, "Si104–Si105": 4.5}, "new_bonds_angstrom": {"Si85–H245": 1.48, "Si87–H247": 1.48, "Si104–H246": 1.48, "Si105–H248": 1.49}, "largest_move_of_a_host_atom_angstrom": {"within 5 Å": 0.27, "beyond": 0.07}, "included_correction_for_periodic_images_eV": 0.0, "near_atoms_angstrom": {"H245": [-0.73, -0.07, -0.91], "H246": [0.15, -0.9, 0.81], "H247": [1.01, 0.07, -0.73], "H248": [-0.44, 0.92, 0.87], "Si85": [-2.01, -0.02, -1.65], "Si104": [0.05, -2.29, 1.29], "Si105": [0.01, 2.2, 1.48], "Si87": [2.16, 0.01, -1.66], "Si114": [2.13, 1.66, 2.49], "Si93": [-3.78, 0.04, -0.06], "Si95": [0.07, 3.82, -0.25], "Si94": [0.01, -3.86, -0.43], "Si73": [-1.9, 1.92, -3.0], "Si99": [4.03, -0.08, -0.24], "Si112": [-1.96, -2.48, 2.54], "Si76": [-1.9, -1.87, -3.11], "Si77": [1.99, -1.91, -3.04], "Si78": [2.01, 1.91, -3.03], "N123": [2.31, 0.17, 3.51], "Si113": [2.13, -2.94, 2.2], "Si109": [-1.99, 2.71, 2.64], "Si100": [-3.75, 2.19, 1.11], "N128": [-1.84, -1.35, 3.87], "O237": [-2.28, 1.51, 3.75], "Si213": [2.39, -1.52, 3.99]}}], "hydrogen's_vibrations_in_r²SCAN": {"charge": "0", "stretches_with_only_that_bond's_atoms_moving_per_cm": [{"bond": "Si105–H248", "length_angstrom": 1.486, "with_H": {"harmonic": 2205, "anharmonic_fundamental": 2136}, "with_D": {"harmonic": 1587, "anharmonic_fundamental": 1551}}], "harmonic_modes_of_its_H_with_all_other_atoms_held_per_cm": [522, 540, 559, 593, 605, 624, 651, 683, 2171, 2194, 2212, 2227], "their_zero_point_energy_eV": {"H": 0.842, "D": 0.596}}, "higher_forms_with_the_passivant": {"charge 0": {"r²SCAN": [{"eV_higher": 1.24, "net_spin_moment_mu_B": 0, "new_bonds_angstrom": {"Si85–Si87": 2.42, "Si85–H245": 1.49, "Si87–H247": 1.49, "Si93–Si99": 2.42, "Si104–H246": 1.48, "Si105–H248": 1.49}, "broken_bonds_angstrom": {"Si85–Si93": 3.98, "Si87–Si99": 4.05}}, {"eV_higher": 1.33, "net_spin_moment_mu_B": 0, "new_bonds_angstrom": {"Si85–H245": 1.48, "Si87–H247": 1.48, "Si104–H246": 1.68, "Si105–H248": 1.49, "Si112–H246": 1.57}, "broken_bonds_angstrom": {"Si104–Si112": 3.23}}, {"eV_higher": 1.63, "net_spin_moment_mu_B": 0, "new_bonds_angstrom": {"Si85–H245": 1.66, "Si87–H247": 1.48, "Si93–H245": 1.64, "Si104–H246": 1.48, "Si105–H248": 1.49}, "broken_bonds_angstrom": {"Si85–Si93": 3.15}}]}}, "run_times": ["r²SCAN relaxation in our DFT code, 91 runs (243 to 245 atoms): 43 to 1,030 s each on 16 vCPUs (AMD EPYC, Intel Xeon, Intel Xeon 6975P-C).", "search of the defect's forms with the learned potential PET-MAD, 6 runs (243 to 247 atoms): 286 to 554 s each on 16 vCPUs (AMD EPYC, Intel Xeon).", "r²SCAN single point with a search for lower states in our DFT code, 9 runs (243 to 244 atoms): 87 to 760 s each on 16 vCPUs (AMD EPYC, Intel Xeon).", "r²SCAN rough single points on the proposed forms in our DFT code, 10 runs (243 to 247 atoms): 27 to 182 s each on 16 vCPUs (AMD EPYC, AMD EPYC 9755, Intel Xeon, Intel Xeon 6975P-C).", "relaxations with a learned potential, and not DFT, 20 runs (243 to 247 atoms): 3 to 13 s each on one shared H100.", "HSE06 relaxation in our DFT code, 8 runs (243 to 244 atoms): 251 to 4,258 s each on 16 vCPUs (AMD EPYC, Intel Xeon).", "HSE06 single point with a search for lower states in our DFT code (244 atoms): 364 s on 32 vCPUs (AMD EPYC).", "HSE06 relaxation in our DFT code, 8 runs (243 to 247 atoms): 14 to 33 s each on one H100.", "HSE06 single point with a search for lower states in our DFT code, 10 runs (243 to 247 atoms): 33 to 112 s each on one H100.", "HISS single point with a search for lower states in our DFT code, 7 runs (243 to 247 atoms): 44 to 126 s each on one H100.", "HISS single point with a search for lower states in our DFT code (244 atoms): 365 s on 32 vCPUs (AMD EPYC).", "TASK single point with a search for lower states in our DFT code, 7 runs (243 to 244 atoms): 93 to 797 s each on 16 vCPUs (AMD EPYC, Intel Xeon).", "r²SCAN relaxation in our DFT code, 26 runs (245 to 247 atoms): 11 to 26 s each on one H100.", "r²SCAN single point with a search for lower states in our DFT code, 4 runs (245 to 247 atoms): 11 to 16 s each on one H100.", "r²SCAN displacements of hydrogen in our DFT code (247 atoms): 936 s on 16 vCPUs (Intel Xeon 6975P-C)."]}